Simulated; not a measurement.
{"formula": "Ni14GaP", "space_group": "P4/mmm", "property": "Bader charges", "method": {"name": "r²SCAN, with Bader's analysis of the density", "program": "our DFT code", "known_error": "In our tests on over 100 crystals, our DFT code's and VASP's mean charges of an element differed by 0.01 e in the median, and by about 0.3 e at most, in perchlorates, where our DFT code's match a calculation with all the electrons."}, "notes": ["Sites are numbered by element in the order of the structure's list, and are given only where an element's atoms differ by 0.05 e or more.", "A Bader charge is not an oxidation state: in a salt it's usually smaller, and in an alloy it also counts how the atoms share the space.", "Our own script averages the atoms' charges, and gives any maximum of the density on a bond between two like atoms of a non-metal or metalloid to those atoms.", "Electrons between the atoms, as in an electride, count as an atom's unless the density has a maximum there.", "The remaining notes are on the crystal's structure and ground state.", "r²SCAN can give a metal moments that are too large, or that the real one lacks, and can choose the wrong order."], "structure": {"cell": {"a": 4.958, "c": 6.914}, "sites": [["Ni", "1a", 0, 0, 0], ["Ni", "1c", 0.5, 0.5, 0], ["Ni", "2e", 0, 0.5, 0.5], ["Ni", "2f", 0, 0.5, 0], ["Ni", "8r", 0.2536, 0.2536, 0.2497], ["Ga", "1b", 0, 0, 0.5], ["P", "1d", 0.5, 0.5, 0.5]], "relaxed_in": "r²SCAN", "starting_structure": "a calculated one from the Alexandria database"}, "values": {"mean_charges_e": {"Ni": 0.0, "Ga": 0.44, "P": -0.39}, "charges_of_unlike_sites_e": {"Ni1": 0.02, "Ni2": 0.03, "Ni3": -0.02, "Ni4": 0.0, "Ni5": -0.01}, "mean_basin_volumes_Å3": {"Ni": 10.4, "Ga": 10.7, "P": 13.0}}, "ground_state": {"method": "r²SCAN", "program": "our DFT code", "energy_above_hull_meV_per_atom": 87, "magnetic_order": "ferromagnetic"}, "run_times": {"this_property": ["Our DFT code, r²SCAN single point with Bader charges (16 atoms, 1,280 k-points, spin-polarised): 3.6 min on 16 vCPUs (Intel Xeon)."]}}